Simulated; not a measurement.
{"formula": "VCu2Au3", "space_group": "P4/mmm", "property": "magnetocrystalline anisotropy and orbital moments", "method": {"name": "r²SCAN with spin–orbit coupling, in the projected form, by second variation, summed by tetrahedra", "program": "dft", "known_error": "On 20 ferromagnetic metals in our tests, given their measured structures and orders, it had the measured easy direction for 16 and the anisotropy constant within a factor of two for 10, but another order can reverse its sign. r²SCAN has no unique form for spins that can tilt. On 60 random magnets with small cells, in the DFT code but with smearing, older PAW data and coarser k-meshes, the spin–orbit part in its multicollinear form, which we trust less, differed from the projected form's by a median of 21%, and had the other sign for 6. In the projected form, second variation came within 10% of self-consistent runs for 56 of the 58 of those that had both."}, "notes": ["In the calculated order, spins are opposed in all of the V–V pairs at 2.94 Å and in none at 4.16 Å. The real crystal's pattern can be another.", "With so heavy an element, second variation can be a third off a self-consistent result.", "The anisotropy is for 0 K, and includes the dipolar energy. We haven't tested the orbital moments against measurements.", "The remaining notes are on the crystal's structure and ground state.", "r²SCAN can give a metal moments that are too large, or that the real one lacks, and can choose the wrong order."], "caution": "The crystal's structure or ground state is in some doubt; see the notes after the results.", "values": {"anisotropy_constant_MJ_per_m3": -0.36, "anisotropy_energy_meV_per_magnetic_atom": -0.21, "easy_plane_at_right_angles_to": "c", "direction_is_clear_of_the_k_point_error": true, "orbital_moments_μB": {"spins along c": {"V": -0.003}, "spins along a": {"V": 0.007}}}, "structure": {"cell": {"a": 2.941, "c": 10.442}, "sites": [["V", "1a", 0, 0, 0], ["Cu", "2g", 0, 0, 0.3411], ["Au", "1d", 0.5, 0.5, 0.5], ["Au", "2h", 0.5, 0.5, 0.1785]], "relaxed_in": "r²SCAN", "starting_structure": "a calculated one from the Alexandria database"}, "ground_state": {"method": "r²SCAN", "program": "dft", "energy_above_hull_meV_per_atom": 22, "magnetic_order": "antiferromagnetic"}, "notes_on_the_results": {"notes": ["Spin–orbit coupling is added to the collinear state by second variation. In r²SCAN the spin moments within atomic spheres are V ±2.11 μB.", "The spins lie in the plane at right angles to c. Along c they cost 0.205 meV per magnetic atom more, so K = −0.364 MJ/m³, to within about 0.024 from the k-points and how they are summed.", "In meV per magnetic atom, the energy along a less that along c is made of −0.209 from spin–orbit coupling in second variation with smearing, −0.020 from removing the smearing and +0.023 from the dipolar fields between the atoms (without a sample's shape). Half the change in each element's spin–orbit energy is V −0.007, Cu +0.000, Au −0.201. That splits what two elements cause together equally between them, and would add up to the first part if second order were exact.", "Orbital moments are means over a site's atoms, projected on orthogonalised (Löwdin) atomic orbitals, in second variation, and positive where parallel to the atom's spin.", "The dipolar part is summed over the spin density of the run without spin–orbit coupling. It leaves out each atom's field on itself, taking an atom to be all the points that lie nearest to it. With touching spheres as the atoms, it would be +0.024 meV per magnetic atom, in place of +0.023.", "In its projected form, r²SCAN sees the spin density only along the direction that is being tested, so a tilt of the spins away from that direction has no exchange field.", "The finest k-mesh has 6,561 points. The directions' energies are summed on it by tetrahedra, which have no smearing but converge more slowly with the k-mesh. The density, the spin and orbital moments and the elements' shares have a Gaussian smearing of 0.1 eV. The PAW data and the cutoff, of 495 eV, are the defaults of the DFT code.", "The remaining notes are on the crystal's structure and ground state.", "The crystal's relaxation moved far from the starting structure."]}, "run_times": {"this_property": ["r²SCAN single point (12 atoms, 243 k-points, spin-polarised): 19 s on 4 vCPUs (Intel Xeon).", "NumPy and SciPy, dipolar sum over the spin density: 5 s on 4 vCPUs (Intel Xeon).", "r²SCAN single point with force-theorem magnetic anisotropy, continued from the converged state, 2 runs (12 atoms, 243 k-points, spin-polarised): 4.5 min (1,944-point k-mesh for the non-self-consistent bands) and 11 min (6,561-point k-mesh for the non-self-consistent bands) on 4 vCPUs (Intel Xeon).", "Together these used 64 vCPU-minutes."]}}